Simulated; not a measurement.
{"formula": "BaNb2V2O11", "space_group": "R-3m", "property": "pair of antisites", "of": {"defect": "Nb and V on each other's sites", "charge": 0}, "method": {"name": "r²SCAN supercell, relaxed in a fixed cell", "program": "dft", "known_error": "It wasn't checked against measurement; in our tests larger cells changed it by up to 0.52 eV, and may change it by more where the two atoms aren't neighbours or leave their sites."}, "notes": ["Two nearby atoms of unlike elements, from among Ba, Nb and V, were exchanged in a supercell of 64 atoms that repeats every 11.1 Å, and all atoms were relaxed in the fixed cell.", "Only the neutral defect was calculated, though in a crystal with a gap a charged one may cost less.", "The remaining notes are on the crystal's structure and ground state.", "In our tests on thirteen oxides of pentavalent V, the gap in r²SCAN was from 13% narrower than the measured one to 30% wider, and more often wider."], "structure": {"cell": {"a": 5.556, "c": 28.258}, "sites": [["Ba", "3a", 0, 0, 0], ["Nb", "6c", 0, 0, 0.1306], ["V", "6c", 0, 0, 0.3982], ["O", "6c", 0, 0, 0.3402], ["O", "9d", 0.5, 0, 0.5], ["O", "18h", 0.1616, 0.8384, 0.0831]], "relaxed_in": "r²SCAN", "starting_structure": "a calculated one from the Materials Project"}, "values": {"energy_to_exchange_two_nearby_atoms_eV": 1.58}, "ground_state": {"method": "r²SCAN", "program": "dft", "energy_above_hull_meV_per_atom": 0, "magnetic_order": "none"}, "notes_on_the_results": {"notes": ["The cheapest pair is Nb–V (3.71 Å), whose exchange takes 1.58 eV.", "The mean distance to the atoms that were nearest to each site goes from 1.98 to 1.90 Å with V on Nb's site (6 O, which end at 1.69 to 2.13 Å) and from 1.71 to 1.84 Å with Nb on V's site (4 O). The distances that shorten by 0.4 Å or more, to under 3.6 Å, are 6 O–O from 4.00 to 3.54 Å.", "The crystal's gap in r²SCAN is 2.62 eV, and the swap leaves no level deep in it, and no free electrons or holes. Its empty levels lie down to about 0.2 eV under the conduction band.", "The swap is set against the supercell relaxed without it, which lies 0.05 eV under the undistorted crystal. One Ba lies 6.6 Å away, about as far as the supercell reaches, yet its bond to one O, which is 4.7 Å from the defect, goes from 3.41 to 3.62 Å. So the distortion may be that of the defect and its copies together, and a lone one's may differ. A learned potential (PET-OMat) finds the crystal itself ready to distort, as DFT does, so DFT started from the undistorted crystal. Other minima weren't looked for, and one may be lower. Also relaxed: Ba–Nb (3.69 Å), 4.48 eV higher; Ba–V (3.70 Å), 6.81 eV higher."]}, "run_times": {"this_property": ["The learned potential PET-OMat, relaxations of a supercell with an antisite pair (64 atoms, 3 defect positions): 58 s on 16 vCPUs (Intel Xeon).", "r²SCAN relaxation in a fixed cell, 4 runs (64 atoms, 9 k-points): from 30 s (8 steps) to 1.7 min (22 steps) on 16 vCPUs (AMD EPYC), summing to 3.9 min.", "r²SCAN single point, 8 runs (64 atoms): from 24 s to 46 s (both of those: 9 k-points, spin-polarised) on 16 vCPUs, summing to 4.3 min.", "r²SCAN single point, 2 runs (16 atoms): 5 s (36 k-points) and 9 s (64 k-points) on 4 vCPUs (AMD EPYC).", "Together these used 2.5 vCPU-hours.", "Its runs, timed or not, include those on the perfect crystal."]}}